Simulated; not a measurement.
{"property": "core-level binding energies and their shifts (XPS)", "surface": "bare RuAl(110)", "species": "NbCl5 (niobium pentachloride), adsorbed whole. Its Nb is bonded to 1 Al of the surface; 4 of its Cl are each bonded to 1 Ru of the surface.", "structure_from": "r²SCAN+rVV10 in our DFT code relaxed it, after a search with a learned potential. It's the lowest structure found in which the adsorbate stays whole, but the search also met a lower product of a reaction. In that functional it lies at -3.98 eV from the clean slab and the free adsorbate.", "series": ["Core levels after adsorption of the compounds MCl5 on bare RuAl(110), changing the central atom M", "Core levels after adsorption of NbCl5 on bare silicides and aluminides, changing the compound"], "slab": "The slab was cut from the bulk crystal, with 4 atomic layers. The lowest 2 are held at the bulk's places. Here its cell has 32 Ru, 32 Al, Nb and 5 Cl in all, on 1.00 nm², which makes 1.00 of the added species per nm².", "definition": "A binding energy is the energy that takes one electron out of that atom's core shell, with the other electrons relaxed and the nuclei held, as in the main line of an X-ray photoelectron spectrum (XPS). It counts from the Fermi level. For a shift from a gas, the clean face's work function is added. A shift is this line less the other, so that a positive one is a higher binding energy. Its initial-state part is the change in the depth of the shell's Kohn–Sham level without a hole, and its final-state part is the rest, which is negative where the hole is better screened. Satellites, multiplets and vibrations are left out.", "method": "Plane-wave PAW DFT in VASP 6.6.1, in r²SCAN, RPBE and PBEsol, all on that one structure, with a cutoff of 450 eV, real-space projectors, Gaussian smearing of 0.15 eV, a Γ-centred 3×3 mesh, and the Coulomb kernel cut off across the vacuum. The PAW files are Ru, Al_GW, Nb_sv and Cl_GW. Each energy is the difference of two self-consistent total energies, with and without the hole (ΔSCF). The hole is spherical and has no spin, and the rest of the core is frozen. The runs have no spin. The electron goes to the Fermi level. Our own classical correction, for a charge and its mirror image with the calculated dipole, takes out the repulsion of the hole's periodic images. Charges are Bader's, from critic2, and count the hole's own. They're only a rough guide to a shift, since a hole makes its atom's basin swell, and the border between two atoms of one element moves easily. So a species' gain of Bader electrons overstates what the hole draws from the slab, most of all where its atom is bonded to the surface. A bond here is a distance within about 0.4 Å of the sum of two covalent radii.", "scale": "The calculation gives only differences, so each functional is made to match one measured line of each element, which no shift depends on: Nb 3d5/2 at 202.3 eV from the Fermi level in niobium (as given by the X-Ray Data Booklet); Cl 2p3/2 at 207.39 eV in HCl gas (as given by Beach, 1985); Ru 3d5/2 at 280 eV from the Fermi level in ruthenium (as given by the X-Ray Data Booklet); Al 2p3/2 at 72.7 eV from the Fermi level in aluminium (as given by Preobrajenski et al., 2021).", "known_errors": "Our lab check was on faces of metals, clean and with atoms or small molecules. r²SCAN missed 19 measured shifts of the substrate's own top atoms by 0.07 eV on average, or 20% of their mean size (RPBE by 0.06 eV and PBEsol by 0.06 eV), and by 0.1 at most, and had the right sign in 15 of the 15 of 0.2 eV or more. It missed 34 binding energies by 0.20 eV on average, or 0.05% (RPBE by 0.26 eV and PBEsol by 0.27 eV), and by 0.7 at most. In a change of those from one species or surface to another it missed by 0.29 eV, or 23% of the changes' mean size. That met our own marks. It had no case like this one, with such a species on this sort of substrate, so these values' errors may be larger. A transition metal's own line in a compound is less sure: r²SCAN missed 6 measured shifts of Ti, Cr, Fe and Co between gases by 0.45 eV on average, or 18% (HSE06 by 0.30 eV). The scale of Nb, Ru and Al is set in a metallic crystal, and carries over to other materials less well. On such scales r²SCAN's binding energies of gases were off from measurements by -0.1 to +0.1 eV for Sn, -1.2 to -0.3 eV for Ti, -1.1 to -0.3 eV for Cr, +0.3 to +0.4 eV for Fe and +0.2 to +0.9 eV for Co (at most 0.3%), and no other element was tested. A distance between such a line and another element's has that error too, and shifts between like compounds should be surer. On the molecules by which we chose the PAW files, r²SCAN's shifts differed on average from those of all-electron PySCF, whose whole core relaxes, by 0.12 eV for Nb (5%; 2 molecules; 0.08 eV in the final-state part alone), 0.09 eV for Cl (3%; 7 molecules; 0.03 eV in the final-state part alone), 0.34 eV for Ru (5%; 3 molecules; 0.07 eV in the final-state part alone) and 0.15 eV for Al (6%; 6 molecules; 0.09 eV in the final-state part alone). In tests on Al, Cu or Ru, a line moved by 0.02 eV on average and 0.07 at most with the holes twice as far apart, at the same coverage (6 holes, in PBEsol); by 0.01 eV on average and 0.02 at most with a finer k-mesh (6 holes, in PBEsol); by 0.04 eV on average and 0.14 at most with a cutoff of 600 eV and exact projectors (6 holes, in r²SCAN). At the top of a tall species the holes' distance moved one by 0.11 eV. No thicker slab of a metal was tested. No shift of a surface species from a free molecule was checked against measurements, and such a one also has the error of the face's vacuum level. The lines are for this coverage, and include the field of the species in the other cells. In three PBEsol tests outside metals, a quarter of the coverage moved a line by 0.14 to 0.37 eV, or 14 to 27% of the species' change to the vacuum level. A line also depends on its structure: bonds 0.02 Å shorter moved one molecule's Hf 4f by 0.22 eV.", "substrate": {"about": "Its own lines are of a hole in a supercell of 128 atoms of the bulk crystal, at the slab's calculated lattice. The scales' crystals have lattices of their own, so even a pure metal's line can differ a little from the one that sets its scale.", "binding_energy_eV": {"Ru 3d5/2": {"r²SCAN": 278.67, "RPBE": 278.71, "PBEsol": 278.68}, "Al 2p3/2": {"r²SCAN": 71.62, "RPBE": 71.71, "PBEsol": 71.67}}, "clean_face's_work_function_eV": {"r²SCAN": 4.75, "RPBE": 4.58, "PBEsol": 4.8}, "work_function_with_the_species_in_r²SCAN_eV": 5.68}, "lines": [{"line": "Nb 3d5/2", "atom": "Nb1", "which_is": "Nb in NbCl5, bonded to 5 Cl, and to Al of the surface", "atoms_like_it_with_itself": 1, "bond_lengths_ang": {"Cl": [2.38, 2.44, 2.44, 2.44, 2.44], "surface Al": [2.62]}, "height_over_the_clean_face's_outermost_heavy_atom_ang": 2.3, "binding_energy_eV": {"r²SCAN": 204.74, "RPBE": 204.51, "PBEsol": 204.47}, "shifts": [{"from": "free NbCl5's Nb bonded to 5 Cl", "eV": {"r²SCAN": -5.22, "RPBE": -5.08, "PBEsol": -4.86}, "initial-state_part_in_r²SCAN_eV": -1.8, "final-state_part_in_r²SCAN_eV": -3.42}], "in_r²SCAN": {"bader_charge_without_and_with_the_hole_e": [1.77, 1.31], "species'_gain_of_bader_electrons_with_the_hole": 1.25, "correction_for_the_hole's_images_already_included_eV": 0.0}}, {"line": "Cl 2p3/2", "atom": "Cl2", "which_is": "Cl in NbCl5, bonded to Nb, and to Ru of the surface", "atoms_like_it_with_itself": 4, "bond_lengths_ang": {"Nb": [2.44], "surface Ru": [2.39]}, "height_over_the_clean_face's_outermost_heavy_atom_ang": 2.5, "binding_energy_eV": {"r²SCAN": 198.54, "RPBE": 198.6, "PBEsol": 198.66}, "shifts": [{"from": "free NbCl5's Cl bonded to Nb (the mean of 5 such atoms, at 205.83 eV in r²SCAN, which lie from 205.43 to 206.10)", "eV": {"r²SCAN": -2.55, "RPBE": -2.54, "PBEsol": -2.38}, "initial-state_part_in_r²SCAN_eV": -0.21, "final-state_part_in_r²SCAN_eV": -2.34}], "in_r²SCAN": {"bader_charge_without_and_with_the_hole_e": [-0.52, -0.03], "species'_gain_of_bader_electrons_with_the_hole": 0.71, "correction_for_the_hole's_images_already_included_eV": -0.01}}, {"line": "Cl 2p3/2", "atom": "Cl3", "which_is": "Cl in NbCl5, bonded to Nb", "atoms_like_it_with_itself": 1, "bond_lengths_ang": {"Nb": [2.38]}, "height_over_the_clean_face's_outermost_heavy_atom_ang": 4.7, "doubt": "The hole draws much of an electron from the slab, although it lies over 4 Å above the surface. That state may be weak in a spectrum, whose main line would then lie higher.", "binding_energy_eV": {"r²SCAN": 197.24, "RPBE": 197.36, "PBEsol": 197.43}, "shifts": [{"from": "free NbCl5's Cl bonded to Nb (the mean of 5 such atoms, at 205.83 eV in r²SCAN, which lie from 205.43 to 206.10)", "eV": {"r²SCAN": -3.85, "RPBE": -3.78, "PBEsol": -3.61}, "initial-state_part_in_r²SCAN_eV": -1.86, "final-state_part_in_r²SCAN_eV": -1.99}], "in_r²SCAN": {"bader_charge_without_and_with_the_hole_e": [-0.53, 0.02], "species'_gain_of_bader_electrons_with_the_hole": 0.92, "correction_for_the_hole's_images_already_included_eV": -0.12}}, {"line": "Ru 3d5/2", "atom": "Ru4", "which_is": "surface Ru bonded to 6 Al and 4 Ru, and to Cl of the species", "atoms_like_it_with_itself": 4, "bond_lengths_ang": {"Al": [2.55, 2.57, 2.59, 2.63, 2.66, 2.7], "Ru": [2.99, 3.05, 3.06, 3.12], "species Cl": [2.39]}, "height_over_the_clean_face's_outermost_heavy_atom_ang": 0.2, "binding_energy_eV": {"r²SCAN": 278.95, "RPBE": 278.97, "PBEsol": 278.96}, "shifts": [{"from": "the substrate's own line", "eV": {"r²SCAN": 0.28, "RPBE": 0.26, "PBEsol": 0.28}, "initial-state_part_in_r²SCAN_eV": 0.39, "final-state_part_in_r²SCAN_eV": -0.11}], "in_r²SCAN": {"bader_charge_without_and_with_the_hole_e": [-1.44, -1.32], "correction_for_the_hole's_images_already_included_eV": 0.0}}, {"line": "Al 2p3/2", "atom": "Al5", "which_is": "surface Al bonded to 6 Ru and 2 Al, and to Nb of the species", "atoms_like_it_with_itself": 1, "bond_lengths_ang": {"Ru": [2.4, 2.4, 2.57, 2.57, 2.58, 2.58], "Al": [2.75, 2.75], "species Nb": [2.62]}, "height_over_the_clean_face's_outermost_heavy_atom_ang": -0.3, "binding_energy_eV": {"r²SCAN": 71.35, "RPBE": 71.46, "PBEsol": 71.44}, "shifts": [{"from": "the substrate's own line", "eV": {"r²SCAN": -0.27, "RPBE": -0.24, "PBEsol": -0.23}, "initial-state_part_in_r²SCAN_eV": -0.14, "final-state_part_in_r²SCAN_eV": -0.13}], "in_r²SCAN": {"bader_charge_without_and_with_the_hole_e": [1.64, 0.16], "correction_for_the_hole's_images_already_included_eV": 0.0}}], "agreement_of_the_functionals": {"shifts_whose_sign_they_agree_on": 5, "shifts_whose_sign_they_disagree_on": 0, "their_mean_span": "0.16 eV, or 7% of the shifts' mean size"}, "clean_face's_top_atoms'_binding_energies_in_r²SCAN_eV": ["Ru bonded to 6 Al and 4 Ru, 0.0 Å deep: 278.53", "Al bonded to 6 Ru and 4 Al, 0.0 Å deep: 71.71", "Al bonded to 8 Ru and 6 Al, 2.1 Å deep: 71.68", "Ru bonded to 8 Al and 6 Ru, 2.1 Å deep: 278.81"], "structure": {"about": "In Å, with z along the outward normal. The atoms with lines are numbered, and the rest of the species and the slab's nearest atoms follow.", "cell_ang": [[11.907, 0.0, 0.0], [-5.954, 8.42, 0.0], [0.0, 0.0, 21.0]], "atoms": ["Nb1 0.00 0.00 0.00", "Cl2 -1.69 1.75 0.20", "Cl3 0.00 0.00 2.38", "Ru4 1.53 2.02 -2.17", "Al5 0.00 0.00 -2.62", "Cl 1.69 -1.76 0.20", "Cl -1.72 -1.72 0.19", "Cl 1.72 1.72 0.19", "Ru -1.52 2.03 -2.17", "Ru 1.52 -2.03 -2.17", "Ru -1.53 -2.02 -2.17", "Ru -1.53 0.00 -4.47", "Ru 1.53 0.00 -4.47", "Al 3.06 -0.01 -2.41", "Al 0.01 4.12 -2.34", "Al 2.98 4.21 -2.33", "Al 2.98 2.11 -4.40", "Al 0.00 2.10 -4.39", "Al 0.00 -2.11 -4.39", "Ru 4.51 2.12 -2.34", "Al -3.06 0.01 -2.41", "Ru 1.49 4.19 -4.41"]}, "run_times": ["the ground state of a slab in VASP, in PBEsol and then RPBE and then r²SCAN (70 atoms): 1,389 s on 16 vCPUs (AMD EPYC).", "a core hole of a slab in VASP, in PBEsol and then RPBE and then r²SCAN, 5 runs (70 atoms): 884 to 1,846 s each on 16 vCPUs (AMD EPYC)."]}